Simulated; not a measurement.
{"reaction": "SbH2(iBu) → SbH3 + Me2C=CH2", "what": "β-Hydride elimination from iBu in dihydrido(isobutyl)antimony, in the gas", "ligands": {"iBu": "isobutyl"}, "about": "Each species is calculated as one uncharged molecule in vacuum, in its lowest form found, whatever its form in a real solid, liquid or vapour. Molecules are chosen to fill series, and some have never been made.", "series": ["β-Hydride elimination from iBu in MH2(iBu), in the gas", "β-Hydride elimination from X in SbH2X, in the gas"], "method": {"program": "The DFT code, in Gaussian basis sets, with all electrons and scalar relativity (X2C).", "structures": "Shapes, conformers and spins were searched with the learned potential OrbMol-v2. The lowest few of each spin were then relaxed in PBE0-D3(BJ), which also gave the harmonic vibrations. That used x2c-TZVPPall on C and H, and the energies' basis on other atoms.", "energies": "Single points on those structures, each with a search for lower electronic states, in x2c-TZVPPall (quadruple zeta from K on) with added diffuse functions, and with no counterpoise correction. Open shells are unrestricted, and so is a singlet where that lowers it. Each species has the spin that is lowest in ωB97M-V, which is the main method. ωB97M(2) is a double hybrid.", "CCSD(T)": "On restricted Hartree–Fock orbitals, in x2c-TZVPPall, plus MP2's change on going to x2c-QZVPPall with added diffuse functions. Hf to Hg instead have cc-pwCVTZ-PP and cc-pwCVQZ-PP, with core potentials. The valence is correlated, with any shells just under it, and the rest is frozen. It isn't extrapolated to a complete basis.", "thermal_terms": "An ideal gas at 1 bar, of rigid rotors with PBE0-D3(BJ)'s unscaled harmonic vibrations. The entropy of modes under about 100 cm⁻¹ is damped by Grimme's formula. Only one conformer counts, so entropies and free energies of floppy molecules are rough. All the methods share these terms, and the spin–orbit shift.", "charges_and_bond_orders": "Intrinsic charges and spin populations come from the DFT code's own form of intrinsic atomic orbitals, and bond orders are Wiberg–Mayer indices in similar orbitals.", "spin_orbit_coupling": "Its shift is that of self-consistent two-component PBE0, in a triple-zeta basis with spin–orbit core potentials on heavy atoms. A light degenerate radical has its first-order lowering instead, and a free F, Cl or Br atom has its hydride's shift plus that lowering (an atom's from the DFT code's built-in PBE atom)."}, "check_against_measurements": "This kind of step is unchecked, as the check had no such case. On 16 measured enthalpies of reductive elimination (of H2, CH4, SiH4 or a halogen, mostly from groups 13 and 14), ωB97M-V is off by a mean of 11 kJ/mol (3.7%), and passes the marks that were set beforehand.", "check_of_the_search": "Of 139 random reactions that were searched again, with 2.5 times the effort and other random starts, 0 of 263 species and 2 of 32 saddles came out over 4 kJ/mol lower. The largest fall in a barrier was 41 kJ/mol (13%). The reaction enthalpies moved by a mean of 0.1 kJ/mol (0.04%). That leaves out 1 whose repeat hadn't ended.", "products_less_reactants": {"enthalpy_at_298_K_kJ_per_mol": {"ωB97M-V": 79.7, "PBE0-D3(BJ)": 88.9, "r²SCAN-D4": 79.5, "ωB97M(2)": 84.0, "CCSD(T)": 82.5}, "agreement": "The 5 values agree on its sign. They span 9 kJ/mol, or 12% of ωB97M-V's.", "its_parts_kJ_per_mol": {"ωB97M-V electronic energy": 97.8, "spin–orbit shift": 0.1, "PBE0-D3(BJ) zero-point energy": -21.5, "heating to 298 K": 3.4}, "PBE0-D3(BJ)_entropy_at_298_K_J_per_mol_K": 147, "ωB97M-V_Gibbs_energy_at_1_bar_kJ_per_mol": {"298 K": 36, "500 K": 5, "700 K": -25}, "D3(BJ)_dispersion's_part_of_PBE0's_value_kJ_per_mol": 12.3}, "barrier": {"path": "One step, in the reactant's spin, in which a hydrogen moves from the ligand's β carbon to the centre, through a four-membered ring. No other mechanism was searched, and one may be faster.", "search": "It's the lowest found in 16 tries with the learned potential OrbMol-v2, refined in PBE0-D3(BJ). It was followed downhill to both sides in PBE0-D3(BJ) too.", "check_against_measurements": "This reaction counts as unchecked, as the check had too few cases like it. A check on 9 measured activation energies (of β-hydride elimination from alkyls of B, Al and Ga, and of the decay of SiH4, Si2H6 and GeH4) missed its marks, as only 5 gave a saddle in PBE0. With ωB97M-V added for such saddles, 9 of the same cases give one, and ωB97M-V is off by a mean of 10 kJ/mol (6.3%), and most on Si2H6, whose saddle lies under its products. Its changes between like molecules are 83% off, and too few are clear for a verdict.", "from_the_separate_reactants_to_the_saddle_without_tunnelling": {"enthalpy_at_298_K_kJ_per_mol": {"ωB97M-V": 250.7, "PBE0-D3(BJ)": 227.5, "r²SCAN-D4": 212.2, "ωB97M(2)": 248.2, "CCSD(T)": 231.1}, "agreement": "The 5 values agree on its sign. They span 39 kJ/mol, or 15% of ωB97M-V's.", "its_parts_kJ_per_mol": {"ωB97M-V electronic energy": 269.8, "spin–orbit shift": -0.3, "PBE0-D3(BJ) zero-point energy": -18.9, "heating to 298 K": 0.1}, "PBE0-D3(BJ)_entropy_at_298_K_J_per_mol_K": 0, "ωB97M-V_Gibbs_energy_at_1_bar_kJ_per_mol": {"298 K": 251, "500 K": 250, "700 K": 249}, "D3(BJ)_dispersion's_part_of_PBE0's_value_kJ_per_mol": -1.1}, "saddle_in_PBE0-D3(BJ)": {"imaginary_wavenumber_cm⁻¹": 940, "breaking": [{"bond": "C–H", "length_Å": 1.353, "order": 0.45}, {"bond": "Sb–C", "length_Å": 2.845, "order": 0.56}], "forming": [{"bond": "Sb–H", "length_Å": 1.94, "order": 0.52}], "moving_hydrogen's_intrinsic_charge_e": 0.06, "centre's_intrinsic_charge_e": 0.25, "atoms_Å": "Sb 0.000 0.000 0.000; H 0.008 -0.763 1.583; H 1.036 1.206 0.617; C 0.031 3.626 -1.142; C -0.229 2.290 -1.809; C -1.470 2.229 -2.680; C 0.880 1.544 -2.222; H -0.837 3.960 -0.572; H 0.882 3.564 -0.463; H 0.252 4.385 -1.897; H -0.745 1.628 -0.748; H -1.653 1.211 -3.026; H -2.352 2.569 -2.135; H -1.345 2.869 -3.557; H 0.791 0.786 -2.989; H 1.879 1.790 -1.885"}}, "rates": {"method": "Transition-state theory for this one path, with no tunnelling or recrossing. It's capped where the step or its reverse would outrun the collisions of hard spheres 5 Å across. It's the forward rate alone, in the high-pressure limit, so a small molecule at a reactor's pressure can be far slower, and a surface far faster. The rates aren't checked against measurements, and an error of 10 kJ/mol changes one 8-fold at 300 °C. The methods share their entropies, whose error can be tenfold too, and isn't in the spread.", "200 °C": {"log10_of_the_rate_per_s": {"ωB97M-V": -14.6, "PBE0-D3(BJ)": -12.1, "r²SCAN-D4": -10.4, "ωB97M(2)": -14.4, "CCSD(T)": -12.5}, "spread_across_methods_in_powers_of_ten": 4.3, "in_ωB97M-V": {"set_by": "the saddle", "ΔH_kJ_per_mol": 251, "log10_of_the_prefactor_of_exp(−ΔH/RT)_per_s": 13.1}}, "300 °C": {"log10_of_the_rate_per_s": {"ωB97M-V": -9.7, "PBE0-D3(BJ)": -7.6, "r²SCAN-D4": -6.2, "ωB97M(2)": -9.5, "CCSD(T)": -7.9}, "spread_across_methods_in_powers_of_ten": 3.5, "in_ωB97M-V": {"set_by": "the saddle", "ΔH_kJ_per_mol": 251, "log10_of_the_prefactor_of_exp(−ΔH/RT)_per_s": 13.2}}, "400 °C": {"log10_of_the_rate_per_s": {"ωB97M-V": -6.2, "PBE0-D3(BJ)": -4.4, "r²SCAN-D4": -3.2, "ωB97M(2)": -6.0, "CCSD(T)": -4.7}, "spread_across_methods_in_powers_of_ten": 3.0, "in_ωB97M-V": {"set_by": "the saddle", "ΔH_kJ_per_mol": 252, "log10_of_the_prefactor_of_exp(−ΔH/RT)_per_s": 13.3}}}, "species": [{"species": "SbH2(iBu)", "name": "dihydrido(isobutyl)antimony", "formula": "C4H11Sb", "spin": "singlet", "starts_relaxed": {"by the learned potential": 32, "by DFT, until clearly higher": 3}, "in_PBE0-D3(BJ)": {"bonds_to_the_centre": [{"ligand": "H", "count": 2, "distances_Å": {"Sb–H": 1.711}, "bond_order": 0.97, "relaxed_force_constant_N_per_m": 224, "ligand's_intrinsic_charge_e": -0.1}, {"ligand": "iBu", "count": 1, "distances_Å": {"Sb–C": 2.173}, "bond_order": 0.95, "relaxed_force_constant_N_per_m": 194, "ligand's_intrinsic_charge_e": -0.18}], "angles_degrees": {"C–Sb–H": [93, 95], "H–Sb–H": [91]}, "centre's_charge_e": {"intrinsic": 0.39, "Bader": 0.98}, "dipole_moment_D": 1.06, "highest_filled_level_eV": -6.89, "orbital_gap_eV": 6.41, "zero_point_energy_kJ_per_mol": 355.0, "entropy_at_298_K_J_per_mol_K": 375, "strongest_harmonic_infrared_bands_[cm⁻¹,km/mol]": [[833, 32], [1950, 350], [3035, 47], [3106, 44], [3119, 85]], "atoms_Å": "Sb 0.000 0.000 0.000; H 1.122 -1.193 -0.498; H 1.253 1.148 0.206; C -1.039 2.978 -1.479; C -1.525 1.690 -2.127; C -1.906 1.935 -3.582; C -0.483 0.583 -2.037; H -1.779 3.774 -1.580; H -0.837 2.850 -0.413; H -0.113 3.319 -1.951; H -2.425 1.360 -1.594; H -2.282 1.024 -4.053; H -2.679 2.702 -3.665; H -1.038 2.272 -4.154; H -0.843 -0.326 -2.523; H 0.442 0.879 -2.537"}}, {"species": "SbH3", "name": "antimony trihydride", "formula": "H3Sb", "spin": "singlet", "starts_relaxed": {"by the learned potential": 16, "by DFT, until clearly higher": 3}, "in_PBE0-D3(BJ)": {"bonds_to_the_centre": [{"ligand": "H", "count": 3, "distances_Å": {"Sb–H": 1.708}, "bond_order": 0.99, "relaxed_force_constant_N_per_m": 228, "ligand's_intrinsic_charge_e": -0.09}], "angles_degrees": {"H–Sb–H": [92]}, "centre's_charge_e": {"intrinsic": 0.26, "Bader": 0.97}, "dipole_moment_D": 0.26, "highest_filled_level_eV": -7.52, "orbital_gap_eV": 7.17, "zero_point_energy_kJ_per_mol": 50.2, "entropy_at_298_K_J_per_mol_K": 233, "strongest_harmonic_infrared_bands_[cm⁻¹,km/mol]": [[799, 57], [842, 38], [1971, 459]], "atoms_Å": "Sb 0.000 0.000 0.000; H 1.153 -0.791 -0.980; H -1.027 0.261 -1.340; H -0.774 -1.479 0.363"}}, {"species": "Me2C=CH2", "name": "isobutene", "formula": "C4H8", "smiles": "C=C(C)C", "spin": "singlet"}], "run_times": ["search over shapes, conformers and spins, with the learned potential OrbMol-v2, 3 runs (4 to 16 atoms): 18 to 86 s each on 4 vCPUs (AMD EPYC, Intel Xeon).", "PBE0-D3(BJ) relaxations and vibrations, in the DFT code (16 atoms): 146 s on 8 vCPUs (AMD EPYC).", "single points in four functionals, with PBE0's charges and bond orders, in the DFT code, 2 runs (16 atoms): 86 to 161 s each on 8 vCPUs (AMD EPYC).", "PBE0-D3(BJ) relaxations and vibrations, in the DFT code, 2 runs (4 to 12 atoms): 16 to 51 s each on 4 vCPUs (AMD EPYC).", "single points in four functionals, with PBE0's charges and bond orders, in the DFT code, 2 runs (4 to 12 atoms): 22 to 53 s each on 4 vCPUs (AMD EPYC).", "PBE0 single points without and with spin–orbit coupling, in the DFT code, 4 runs (4 to 16 atoms): 4 to 14 s each on 4 vCPUs (AMD EPYC).", "CCSD(T) in a triple-zeta basis, and MP2 in a quadruple-zeta one, in the DFT code, 2 runs (16 atoms): 68 to 92 s each on 16 vCPUs (AMD EPYC).", "CCSD(T) in a triple-zeta basis, and MP2 in a quadruple-zeta one, in the DFT code (4 atoms): 7 s on 4 vCPUs (AMD EPYC).", "CCSD(T) in a triple-zeta basis, and MP2 in a quadruple-zeta one, in the DFT code (12 atoms): 16 s on 8 vCPUs (AMD EPYC).", "search for the saddle point, with the learned potential OrbMol-v2 (16 atoms): 181 s on 4 vCPUs (AMD EPYC).", "PBE0-D3(BJ) saddle search and vibrations, in the DFT code (16 atoms): 259 s on 8 vCPUs (AMD EPYC)."]}